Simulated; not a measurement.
{"formula": "ZnGa2S4", "space_group": "I-4", "property": "relaxed structure and ground state", "method": {"name": "PBE0", "program": "dft", "in_general": "The crystal is relaxed with density functional theory in a plane-wave PAW code, using PBE0, a hybrid functional with a quarter of exact exchange, with spin. DFT starts from a learned potential's guess (PET-MAD or PET-OMat) where that lies near the starting structure, and from the starting structure too where the guess goes far. A few collinear magnetic orders are tried wherever a moment survives, and the relaxation keeps the starting symmetry unless such an order lowers it. All this is at 0 K, for perfectly ordered crystals, without zero-point energy, spin–orbit coupling, a Hubbard U or long-range dispersion forces. Here r²SCAN relaxes each crystal first and searches its magnetic orders. PBE0 then relaxes it again on a coarser k-mesh, and its energy is corrected to the usual mesh by the change that r²SCAN shows between the two. In HSE06, where we tested it, that leaves an error of about 2 meV per atom in an insulator, and up to 20 in a metal. Where both functionals give a crystal no moments and a gap of over 0.15 eV, and r²SCAN shows that the coarser mesh displaces its structure, that is corrected in the same way.", "caveats": ["PBE0 is meant for wide gaps. In our tests, those that it put under 5 eV were 0.5 eV too wide on average, though ZnO's and AgCl's were a little too narrow."]}, "values": {"volume_Å3_per_atom": 21.2, "density_g_per_cm3": 3.73, "formation_energy_eV_per_atom": -0.881, "band_gap_eV": 4.18, "least_direct_gap_eV": 4.18, "magnetic_order": "none"}, "structure": {"cell": {"a": 5.341, "c": 10.405}, "sites": [["Zn", "2a", 0, 0, 0], ["Ga", "2b", 0, 0, 0.5], ["Ga", "2c", 0, 0.5, 0.25], ["S", "8g", 0.2418, 0.2476, 0.6298]], "relaxed_in": "PBE0", "starting_structure": "a calculated one from the Materials Project", "before_relaxation": {"space_group": "I-4", "cell": {"a": 5.309, "c": 10.415}, "sites": [["Zn", "2a", 0, 0, 0], ["Ga", "2b", 0, 0, 0.5], ["Ga", "2c", 0, 0.5, 0.25], ["S", "8g", 0.2409, 0.2506, 0.6301]]}}, "notes_on_the_results": {"notes": ["Relaxed ZnGa₂S₄: space group I-4, 7 atoms in the primitive cell, 21.20 Å³ per atom, 3.73 g/cm³", "Neighbours: Zn has 4 S at 2.35 Å [ZnS₄ tetrahedron]. Ga1 has 4 S at 2.29 Å [GaS₄ tetrahedron]. Ga2 has 4 S at 2.28 Å [GaS₄ tetrahedron, angles 107 to 114°]. S has 2 Ga at 2.28 and 2.29 Å and 1 Zn at 2.35 Å. The shortest Zn–Ga distance is 3.73 Å and Ga–Ga 3.73 Å.", "Formation energy: −0.881 eV per atom, from hcp Zn (space group P6_3/mmc), α-Ga (space group Cmce) and orthorhombic S₈ (space group Fddd).", "Magnetism: no moments.", "r²SCAN had relaxed the crystal to 20.95 Å³ per atom.", "Band gap (PBE0): 4.18 eV, direct, at Γ. On this structure r²SCAN's gap is 2.89 eV, and direct. PBE0 is meant for wide gaps. In our tests, those that it put under 5 eV were 0.5 eV too wide on average, though ZnO's and AgCl's were a little too narrow."]}, "run_times": {"this_calculation": ["r²SCAN single point, 4 runs (7 atoms): from 4 s (32 k-points) to 10 s (245 k-points) on 4 vCPUs (AMD EPYC), summing to 30 s.", "r²SCAN relaxation (7 atoms, 75 k-points, 3 steps): 9 s on 4 vCPUs (AMD EPYC).", "PBE0 relaxation (7 atoms, 32 k-points, 5 steps): 25 s on 16 vCPUs (Intel Xeon).", "r²SCAN single point with band energies, 4 runs (7 atoms, 75 k-points): from 4 s (bands at 18 k-points) to 8 s (bands at 80 k-points) on 4 vCPUs (AMD EPYC), summing to 20 s.", "PBE0 single point with band energies (7 atoms, 75 k-points, bands at 2 k-points): 70 s on 16 vCPUs (Intel Xeon).", "Together these used 29 vCPU-minutes."]}}